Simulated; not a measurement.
{"formula": "Rb2CoF6", "space_group": "Fm-3m", "property": "magnetic ordering temperature, exchange couplings and magnons", "method": {"name": "r²SCAN+U (U = 2.3 eV on Co) fit to collinear orders' energies, with a classical Monte Carlo", "program": "The DFT code and UppASD 6.0.2", "known_error": "On oxides and fluorides with a U it was mostly too low, and came within a quarter of the measured ordering temperature for 7 of 9 in our first test but only 1 of 11 in a second, where it gave 0.1 to 2 times the measured one, and it was far too high for a ferromagnetic iodide."}, "notes": ["These values belong to the calculated collinear order, which may well not be the real one, and another order would have others.", "The couplings are from the energies of collinear orders, with the relaxed crystal held. 10 runs were made, in cells of up to 36 atoms. The k-meshes have 16 to 36 points.", "The remaining notes are on the crystal's structure and ground state.", "In our tests on five chlorides and bromides, the gap in r²SCAN with a U was up to 1.5 eV too narrow. We have tested no fluoride, whose gap may be several eV too narrow.", "r²SCAN+U can choose the wrong magnetic order, or give one to a crystal that really has none.", "With a U, an order of the d orbitals can distort a crystal far more than it really does."], "caution": "The crystal's structure or ground state is in some doubt; see the notes after the results.", "structure": {"cell": {"a": 8.422}, "sites": [["Rb", "8c", 0.25, 0.25, 0.25], ["Co", "4a", 0, 0, 0], ["F", "24e", 0.2125, 0, 0]], "relaxed_in": "r²SCAN+U (U = 2.3 eV on Co)", "starting_structure": "a calculated one from the Materials Project"}, "values": {"curie_temperature_K": null}, "ground_state": {"method": "r²SCAN+U", "program": "dft", "energy_above_hull_meV_per_atom": 0, "magnetic_order": "ferromagnetic", "kind_of_order_is_decided_in_this_method": false}, "notes_on_the_results": {"notes": ["They are fitted to E = −Σ J e·e over pairs of unit vectors, so a positive J favours parallel spins. There are 2 couplings, out to 8.4 Å, which take in those of longer bonds. Of the couplings, 1 is too small to tell from none, and taken as none. The fit misses the energies by 0.00 meV per spin, where those energies span 0.07 meV per spin. The spins are Co 1.0 μB, by the orders' net moments. One of the orders lies 0.07 meV per spin below the calculated order.", "No coupling reaches 0.01 meV, so its spins are as good as free, and there are no values.", "The remaining notes are on the crystal's structure and ground state.", "The crystal's relaxation began in space group I4/mmm with 9 atoms in the primitive cell, and ended within 0.03 Å of the higher symmetry of space group Fm-3m.", "The magnetic order is undecided, since the lowest states are too close to rank with confidence."]}, "run_times": {"this_property": ["r²SCAN+U single point, 8 runs (spin-polarised): from 17 s (18 atoms, 32 k-points) to 58 s (36 atoms, 16 k-points) on 4 vCPUs (AMD EPYC), summing to 4.5 min.", "r²SCAN+U single point, 2 runs (36 atoms, 16 k-points, spin-polarised): 14 to 19 s each on 16 vCPUs (AMD EPYC).", "Together these used 27 vCPU-minutes."]}}